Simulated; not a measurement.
{"fragment": "C2", "formula": "C2", "face": "Cu(111)", "about": "Part of a network of reactions for the thermal atomic layer deposition of Cu on itself. The slab was cut from the crystal at rev-vdW-DF2's lattice (a = 3.608 Å), and is 6.2 Å thick, with its lowest 50% of atoms held. In rev-vdW-DF2's tests of this slab with Cl, CO and an adatom, a finer k-mesh than the energies' moved an energy of adsorption by up to 0.02 eV (1.4%), a wider cell (where the site was the same) by 0.03 eV (2.2%), and more held layers by 0.04 eV (3.0%), where the percentages are of those energies' mean size.", "method": "Plane-wave PAW DFT. rev-vdW-DF2 made the structures and vibrations, from starts that learned potentials proposed, and r²SCAN+rVV10, optB88-vdW and RPBE are single points on those structures. optB88-vdW is close kin to rev-vdW-DF2, so their agreement shows little, and RPBE has no dispersion, so it binds large fragments too weakly. A star marks what is adsorbed. Each fragment is alone in its cell on a clean face, where a film that grows is crowded and rough. Energies are electronic, with no zero-point energy unless they say so. The slab is Cu64, with its lowest 32 atoms held, in a cell of 0.90 nm² by 20 Å, with a dipole correction. Its k-mesh is 2×2 shifted for structures and 4×4 shifted for energies, which are extrapolated from a Gaussian smearing of 0.2 eV. Each energy had a search for lower electronic states. rev-vdW-DF2's also tested for a magnet, and the other methods have spin only where it found one. Free molecules and solids were relaxed in rev-vdW-DF2 too, in cells and meshes of their own, and each method has one cutoff for them and the slab. Atoms count as bonded within 1.22 times the sum of their covalent radii plus 0.1 Å, and hollows of different stacking aren't told apart. Wavenumbers are with the slab held still, so by the reduced mass the stretch of a bond to one of its atoms is too low, by up to about half where that atom is much the lighter.", "search": "The learned potential PET-MAD relaxed 40 starts, which were made by docking it at random sites. It then tried 16 changes to the lowest. Another learned potential relaxed 48 more starts. DFT relaxed 1 of the proposed structures.", "known_errors": ["Against 9 binding energies of H, O and small molecules on Ru, Rh and Ir, derived from measurements, the mean absolute error was 0.33 eV (29% of the mean size) in rev-vdW-DF2, 0.49 (43%) in r²SCAN+rVV10, 0.33 (29%) in optB88-vdW and 0.29 (25%) in RPBE. In rev-vdW-DF2, all of them were too strong. RPBE's error is mostly that of NH₃ and two alkanes, which it binds too weakly or not at all. In rev-vdW-DF2, 7 differences between them of over 0.2 eV (0.61 on average) were 25% off, and 100% had the right sign. So rev-vdW-DF2 missed our pass mark (0.2 eV and 25%, with differences under 50% off and 85% right in sign). Trends between faces are barely tested. No measured case had a halogen, a precursor or a large ligand, or was on Mo or a compound.", "No measured case had B, Si, P, a bare cluster or a C–C scission, and the error in an energy of formation grows with each atom.", "A random 75 early fragments were searched again, about three times as hard and from another seed. In rev-vdW-DF2 that found a state over 0.1 eV lower (3% of a mean formation energy) in 6 of them, by at most 0.8 eV. The larger ones among them had had about 50 to 65 starts on PET-MAD, where later ones have 112."], "formation_energy_eV": {"reaction": "2 CH4(g) → C2* + 4 H2(g)", "rev-vdW-DF2": 4.64, "r²SCAN+rVV10": 4.67, "optB88-vdW": 4.63, "RPBE": 5.26, "range": "0.63 eV, 13% of their mean size (0.04 eV without RPBE)", "signs": "agree"}, "formation_energy_per_atom_eV": {"rev-vdW-DF2": 2.32, "r²SCAN+rVV10": 2.33, "optB88-vdW": 2.32, "RPBE": 2.63}, "in_rev-vdW-DF2": {"bonded": "C to 3 Cu (×2)", "bonds_to_the_slab_Å": {"C1–Cu(s)": [1.93, 2.1, 2.1], "C2–Cu(s)": [1.94, 2.09, 2.1]}, "own_bonds_Å": {"C1–C2": 1.3}, "bader_charge_e": -0.94, "bader_charges_e": {"C1": -0.47, "C2": -0.47}, "work_function_eV": {"clean": 5.02, "with_it": 5.29}, "d_band_centre_of_the_bonded_atoms_when_clean_eV": -2.44, "largest_move_of_a_slab_atom_Å": 0.22, "wavenumbers_cm-1": "305 315 330 382 430 1621", "structure_Å": "C1 0.00 0.00 1.33; C2 -1.13 -0.64 1.35; Cu(s) 1.36 0.80 0.21; Cu(s) 0.13 -1.58 -0.04; Cu(s) -1.31 0.93 -0.03; Cu(s) -2.49 -1.44 0.22"}, "run_times": ["a search for a fragment's poses with the learned potential PET-MAD (66 atoms): 96 s on 16 vCPUs (Intel Xeon).", "relaxations with a learned potential, and not DFT (66 atoms): 3 s on one shared H100.", "rev-vdW-DF2 relaxation of a slab, 2 runs (64 to 66 atoms): 33 to 85 s each on 16 vCPUs (AMD EPYC, Intel Xeon).", "rev-vdW-DF2 single point on a slab, with a search for lower electronic states, 3 runs (64 to 66 atoms): 17 to 1,018 s each on 16 vCPUs (AMD EPYC, Intel Xeon).", "r²SCAN+rVV10 single point on a slab, with a search for lower electronic states, 2 runs (64 to 66 atoms): 207 to 232 s each on 16 vCPUs (AMD EPYC, Intel Xeon).", "optB88-vdW single point on a slab, with a search for lower electronic states, 2 runs (64 to 66 atoms): 35 to 43 s each on 16 vCPUs (AMD EPYC).", "RPBE single point on a slab, with a search for lower electronic states, 2 runs (64 to 66 atoms): 31 to 89 s each on 16 vCPUs (AMD EPYC, Intel Xeon).", "rev-vdW-DF2 force constants of an adsorbate by finite differences in the DFT code (66 atoms): 193 s on 16 vCPUs (Intel Xeon)."]}